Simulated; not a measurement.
{"formula": "Mg3Ga2Sn", "space_group": "P4/mmm", "property": "optical response and colour of a metal", "method": {"name": "r²SCAN", "program": "dft", "known_error": "In our tests on 21 metals, its reflectance near 633 nm missed the measured one by 4 percentage points in the median, but by 19 to 28 in copper, TiN and AuAl₂, and in an earlier test by 38 in VN."}, "notes": ["The spectrum is that of independent particles, without local fields or spin–orbit coupling. The free electrons' damping isn't calculated, but taken as 0.1 eV. The transitions between bands are smeared by 0.1 eV, and their lifetimes, which would smooth peaks and dips, are left out.", "A reflectance is a flat surface's at normal incidence, and the colour is that of its mirror reflection in daylight. They and ε are means over polarisations. The film is free-standing and has that mean ε, and the sunlight is AM1.5G. The sphere is far smaller than the wavelength, and a value for a range is a mean over photon energy. The dip is the lowest clear local minimum from 390 to 750 nm, and its place is only rough.", "The lowest plasmon is taken as the first energy at which ε₁ rises through zero with an ε₂ under 2, or under 5 if that zero is sharp. The strongest peak of energy loss can lie far higher. Over 8 eV ε₁ often grazes zero, so the plasmon can be many eV wide, and another zero could have counted. Its energy hasn't been tested against measurement."], "structure": {"cell": {"a": 3.169, "c": 12.102}, "sites": [["Mg", "1a", 0, 0, 0], ["Mg", "2g", 0, 0, 0.3104], ["Ga", "2h", 0.5, 0.5, 0.1572], ["Sn", "1d", 0.5, 0.5, 0.5]], "relaxed_in": "r²SCAN", "starting_structure": "a calculated one from the Alexandria database"}, "values": {"unscreened_plasma_energy_of_free_electrons_eV": 9.68, "least_unscreened_plasma_energy_over_polarisations_eV": 8.3, "polarisation_of_plasmon_and_onset": "across c", "lowest_plasmon_eV": 13.01, "interband_onset_eV": null, "reflectance_percent": {"450 nm": 76, "550 nm": 70, "633 nm": 78, "650 nm": 76}, "permittivity_at_633_nm": {"ε1": -12, "ε2": 17}, "dip_in_reflectance": {"wavelength_nm": 490, "reflectance_percent": 67}, "interband_ε2": {"0.5 eV": 53, "0.75 eV": 58, "1 eV": 22, "1.25 eV": 9.3, "1.5 eV": 4.9, "2 eV": 18, "3 eV": 13, "5 eV": 2.0}, "plasmonic_quality_−ε1/ε2_at_633_nm": 0.68, "colour_CIELAB": {"L*": 88, "a*": 6, "b*": -2, "C*": 6}, "sunlight_absorbed_by_an_opaque_piece_percent": 16, "daylight_through_a_10_nm_film_percent": 21, "width_of_hyperbolic_range_eV": 0.0, "absorption_of_a_small_sphere_in_water_um2_per_um3": {"400 to 700 nm": 10, "700 to 1350 nm": 1.7}, "mean_interband_ε2_from_800_to_2500_nm": 25}, "ground_state": {"method": "r²SCAN", "program": "dft", "energy_above_hull_meV_per_atom": 102, "magnetic_order": "none"}, "notes_on_the_results": {"notes": ["The free electrons' plasma energy is 9.68 eV (10.3 across c and 8.3 along c). The plasmon is given for light polarised across c, where the crystal conducts best. With the transitions between bands, the lowest plasmon lies at 13.01 eV, where that polarisation's ε₁ rises through zero and ε₂, with the free electrons' part, is 0.09. By axis, the lowest plasmons are: none under 8 eV across c and 1.79 eV along c.", "Up to 8 eV, the mean ε₂ of the transitions between bands has a local peak of 18 at 2.7 eV. For light polarised across c, the ε₂ of the transitions between bands is already over 1 at 0.3 eV, the lowest energy that is looked at, so no onset is given. A clear window, in which it stays under 1 just above the plasmon, is looked for only where the plasmon lies under 5 eV.", "At 633 nm, by axis, ε is −21 + 8.1i across c and 6.4 + 36i along c. Depending on the polarisation, it reflects 86% across c and 60% along c, a contrast of 26 points.", "Between 0.5 and 5 eV, a small sphere of it in water absorbs with its most prominent peak at 1.76 eV, where its cross-section for each volume is 18 μm² per μm³ and ε is −3.7 + 3.8i for the polarisation that absorbs most. By 5 eV that cross-section has risen further, to 63. The sphere's plasmon needs ε₁ near −3.5 and a small ε₂.", "From 1.79 eV to 1.98 eV, ε₁ is negative for one polarisation and positive for another, and that is the widest of several such stretches. But to count as hyperbolic it has to be larger in size than ε₂ in both, and no such range is 0.05 eV wide. Within that stretch it comes nearest at 1.84 eV, where ε is −27 + 7.0i across c and 7.6 + 9.4i along c."]}, "run_times": {"this_property": ["r²SCAN single point with independent-particle optics (6 atoms, 484 k-points, 242-point k-mesh for the optics, 74 bands, k·p interpolation between the k-points): 82 s on 4 vCPUs (AMD EPYC)."]}}